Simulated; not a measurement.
{"property": "capture of carriers at a defect's level", "host": "bixbyite Y₂O₃", "formula": "Y2O3", "space_group": "Ia-3", "defect": "Ge on a site of Y", "symbol": "Ge_Y", "level": "(-2/-3)", "lies_on": "site 2 of Y's 2 kinds (6 O at a mean 2.28 Å in the crystal)", "series": ["Capture at the levels of Ge_Y in bixbyite Y₂O₃", "Capture at the (-2/-3) level of Ge_Y in bixbyite Y₂O₃, alone and with a neighbouring defect", "Capture at the (-2/-3) level of defects on a site of Y in bixbyite Y₂O₃", "Capture at the (-2/-3) level of Ge on a cation's site, in several hosts"], "method": "Every value is calculated by DFT, and not measured, in our plane-wave PAW DFT code. Each is under its method's name: the screened hybrid HSE06; DD-r²SCAN, which is r²SCAN with a share of 1/ε∞ = 0.267 of unscreened exact exchange; the middle-range hybrid HISS; or plain r²SCAN, whose gap is too narrow. The cell has 160 sites, on r²SCAN's lattice, with one mean-value k-point and smooth cutoffs centred on 510 eV (HSE06 and HISS) and 540 eV (DD-r²SCAN and r²SCAN). Each charge's start came from a search of many sites, shapes and spins in r²SCAN and HSE06, on an earlier build. HSE06 relaxed those starts. To find two states that a downhill path joins, one charge's structure is then given the other charge and relaxed. Each method relaxed both states at those spins, and followed each along the line through the minima, with closed shells kept unpolarised. Lower electronic states were searched for at both minima's structures, and not at the other points. The points take a looser SCF tolerance than the default, which moved a test's energy by under 0.2 meV. Where the carrier leaves its orbital on the defect, the difference of the two curves is extended as a straight line. Levels have Kumagai and Oba's correction (Phys. Rev. B 89, 195205), and count from that method's own band edges. The ions beyond the cell are added, as a second vibration that a point charge displaces, to the relaxation energies, Huang–Rhys factors, light, barriers and cross-sections. Cross-sections follow Alkauskas, Yan and Van de Walle (Phys. Rev. B 90, 075202), on each method's anharmonic curves. All take HSE06's electron–phonon coupling with the bands within 26 meV of the edge, uncorrected for the cell's charge, and a point charge's Sommerfeld factor at HSE06's harmonic mean mass. That analysis is by our own code. There is no spin–orbit coupling, dispersion term, vibrational entropy or narrowing of the gap by vibrations.", "lab_check": {"result": "This kind missed most of the marks that were set before it was compared with measurements. Only its levels passed. The figures are HSE06's, mostly for Si, Ge and GaN, and no gate oxide or silicon nitride was checked.", "levels": "Passed in HSE06 and DD-r²SCAN, and missed in the other two. 55 of 57 were found, and missed by 0.13 eV on average (10% of the gap), and by up to 0.67. DD-r²SCAN's missed by 0.13, HISS's by 0.18 and r²SCAN's by 0.28. Differences within a host missed by 0.14 eV, which is 90% of their mean size, though those over 0.2 eV had the right sign in 93% of pairs. The only three in oxides (Ga₂O₃ and ZnO) were all about 0.4 eV too shallow (34 to 71% of their depth). HSE06's gaps of GaN and AlN are 8% too narrow, and the other hybrids' 5 to 16% too wide. Oxides' gaps may be further off.", "relaxation_energies": "Missed. 20 were too large by 0.17 eV on average (53% of the measured mean), as an offset and not a factor, and the other hybrids' were larger still. In GaN about 0.07 eV of that comes from how the measured ones are defined. Changes within a host were good to 28%, and those over 0.1 eV had the right sign in 96% of pairs. Ten phonon energies were 37% too low, largely as they leave out the ions beyond the cell.", "light": "Missed. All 16 energies were too low, by 0.45 eV on average (17%; DD-r²SCAN's missed by 12% and HISS's by 11%) and by up to 1.3 in ZnO, though changes over 0.2 eV within a host all had the right sign. Ten widths in GaN were within 11% on average, but their order was unreliable.", "cross_sections": "Missed badly. 30 of 44 got a value. The 16 that release under three times their relaxation energy were off by a median factor of 10, and by up to 10⁵. The other 14 were off by a median factor of about 6,000, and by up to 10¹⁰ or more, nearly all too low, as were all 7 at attractive centres.", "barriers": "Missed. The cross-sections' own had a value for only 11, which missed by 0.02 eV on average, or as much as their size. Of the 16 classical barriers on the curves, 8 were under 0.1 eV, and the rest were 0.12 to 2.3 eV. So a high barrier or a small cross-section here doesn't show that the real capture is slow."}, "known_error": "A random sample, of 69 levels of 25 defects, was repeated in HSE06 in a cell about twice as large, at one k-point. In gaps over 2 eV the levels moved by 0.3% of the gap on average, the relaxation energies by 1.5% of their mean and the barriers by 5% of theirs. In narrower gaps those were 1.3%, 7% and 27%, the last mostly in a few cases. Cross-sections typically moved under twofold, but at worst by over 10⁵ (in Ge). By the later, fuller set of those repeats, about one in nine distances between the minima, and one in seven Huang–Rhys factors, moved by 10% or more. Searching 26 crossings in all coordinates changed their barriers by about 20% of their mean, and lowered 5 by over 0.1 eV. In a small cell, VASP's HSE06 repeated 172 sums of the two relaxation energies to 0.3% of their mean in the wider gaps, and to 0.5% in the narrower. In one more it ended in another electronic state, and was 55% higher. A barrier that rests on an extended curve is rough. Searching 61 defects again, with three times the random moves, found a lower state at 7 of their 183 stable charges (4%).", "definitions": "Q is the mass-weighted distance along the straight line from the higher charge's minimum (x = 0) to the lower's (x = 1). A charge's relaxation energy is its energy at the other's structure above its own minimum. Its phonon energy is from the cell's curvature along Q about that minimum, and its Huang–Rhys factor counts the phonons in its relaxation. A barrier on the curves is the least classical energy at which the two states meet, with the carrier at its band's edge. Tunnelling or a crossing off the line can make a real activation energy far lower, and a repulsive centre's field adds to it. Marcus's is (released − λ)²/4λ, for the mean relaxation energy λ, where the two are within twofold. A capture is inverted if it releases more than the final charge's relaxation energy. Light's energies are vertical ones, between the level and that band's edge. They're given where they lie in the gap and both charges keep the carrier on the defect, and don't show that it glows. A width is at half height, for a Gaussian. It takes one vibration along the line for all those in the cell, and so is narrower than they would give wherever soft and stiff ones both take part. A cross-section is for direct capture by many phonons alone, into one final structure, and is the coefficient over √(3kT/m), with the density-of-states mass. It leaves out capture through excited or hydrogen-like states, other vibrations, Auger capture and light, so a real one can be far larger. The carrier is taken to be in its band, though many oxides trap holes by themselves. A host's atom between the sites, with an empty site beside it, has sometimes just swung aside by about 1 Å, with its bonds whole. A small v is a vacancy.", "notes_with_values_in_HSE06_unless_they_name_another_method": ["In this host HSE06 traps a hole with no defect, about 0.13 eV from its band's edge. So a defect binds one only by as much as its level is deeper than that."], "band_gap_eV": {"HSE06": 5.66, "DD-r²SCAN": 6.82, "HISS": 6.42, "r²SCAN": 4.67}, "level_above_valence_band_eV": {"HSE06": 5.28, "DD-r²SCAN": 6.12, "HISS": 6.0, "r²SCAN": 4.54}, "distance_between_the_minima_u½Å": {"HSE06": 2.13, "DD-r²SCAN": 2.15, "HISS": 2.13, "r²SCAN": 2.12}, "longest_move_of_an_atom_Å": {"HSE06": 0.12, "DD-r²SCAN": 0.12, "HISS": 0.12, "r²SCAN": 0.13}, "part_of_each_relaxation_energy_from_ions_beyond_the_cell_eV": 0.29, "states": [{"charge": -2, "net_spin_μB": 1, "structure_in_HSE06": "One Ge lies 0.85 Å from a 6-fold site of Y, with 2 O at 1.93 to 1.95 Å.", "relaxation_energy_eV": {"HSE06": 0.92, "DD-r²SCAN": 0.96, "HISS": 0.98, "r²SCAN": 0.87}, "phonon_energy_meV": {"HSE06": 34, "DD-r²SCAN": 35, "HISS": 36, "r²SCAN": 33}, "Huang_Rhys_factor": {"HSE06": 22.0, "DD-r²SCAN": 23.0, "HISS": 23.0, "r²SCAN": 21.0}}, {"charge": -3, "net_spin_μB": 0, "structure_in_HSE06": "One Ge lies 0.85 Å from a 6-fold site of Y, with 2 O at 2.02 to 2.05 Å.", "relaxation_energy_eV": {"HSE06": 0.9, "DD-r²SCAN": 0.93, "HISS": 0.95, "r²SCAN": 0.83}, "phonon_energy_meV": {"HSE06": 34, "DD-r²SCAN": 34, "HISS": 35, "r²SCAN": 32}, "Huang_Rhys_factor": {"HSE06": 22.0, "DD-r²SCAN": 23.0, "HISS": 23.0, "r²SCAN": 21.0}}], "electron_capture": {"reaction": "Ge_Y(-2) + e⁻ → Ge_Y(-3)", "centre": "repulsive", "energy_released_eV": {"HSE06": 0.38, "DD-r²SCAN": 0.7, "HISS": 0.42, "r²SCAN": 0.13}, "barrier_on_the_curves_eV": {"HSE06": 0.08, "DD-r²SCAN": 0.02, "HISS": 0.08}, "Marcus's_barrier_eV": {"HSE06": 0.08, "DD-r²SCAN": 0.02, "HISS": 0.08, "r²SCAN": 0.15}, "absorbed_light_that_frees_the_carrier_eV": {"HSE06": 1.3, "DD-r²SCAN": 1.65, "HISS": 1.4, "r²SCAN": 1.0}, "direct_multiphonon_cross_section_at_300_K_cm²": {"HSE06": 8.9e-21, "DD-r²SCAN": 9.8e-20, "HISS": 9.3e-21, "r²SCAN": 4e-22}, "its_range_among_the_hybrids_in_decades": 1.0, "in_HSE06": {"coupling_eV_per_u½Å": 0.0064, "coupling_taken_at": "Ge_Y(-3)", "Sommerfeld_factor_at_300_K": 0.00042, "coefficient_at_300_K_cm³_per_s": 1.4e-13, "cross_section_cm²": {"150 K": 3.7e-22, "450 K": 4.2e-20}, "its_activation_energy_near_300_K_eV": 0.11}}, "hole_capture": {"reaction": "Ge_Y(-3) + h⁺ → Ge_Y(-2)", "centre": "attractive", "energy_released_eV": {"HSE06": 5.28, "DD-r²SCAN": 6.12, "HISS": 6.0, "r²SCAN": 4.54}, "barrier_on_the_curves_eV": {"HSE06": "over 2.5", "DD-r²SCAN": "over 2.5", "HISS": "over 2.5", "r²SCAN": "over 2.5"}, "Marcus's_barrier_eV": {"HSE06": "over 2.5", "DD-r²SCAN": "over 2.5", "HISS": "over 2.5", "r²SCAN": "over 2.5"}, "emitted_light_eV": {"HSE06": 4.36, "DD-r²SCAN": 5.16, "HISS": 5.02, "r²SCAN": 3.67}, "its_width_at_0_K_eV": {"HSE06": 0.49, "DD-r²SCAN": 0.5, "HISS": 0.5, "r²SCAN": 0.47}, "doubts_on_the_cross_section": "In HSE06 the capture releases over three times its relaxation energy, where one vibration gives far too little, and other routes usually take over. An attractive centre often captures much faster through its hydrogen-like states.", "direct_multiphonon_cross_section_at_300_K_cm²": {"HSE06": "under 1e-24", "DD-r²SCAN": "under 1e-24", "HISS": "under 1e-24", "r²SCAN": "under 1e-24"}, "in_HSE06": {"coupling_eV_per_u½Å": 0.0039, "coupling_taken_at": "Ge_Y(-2)", "Sommerfeld_factor_at_300_K": 60.0}}, "agreement_between_methods": {"the_level_lies": {"in the gap's upper half": "HSE06, DD-r²SCAN, HISS and r²SCAN"}, "the_lower_barrier_on_the_curves_is": {"the electron's": "HSE06, DD-r²SCAN, HISS and r²SCAN"}, "the_electron's_capture_is": {"not inverted": "HSE06, DD-r²SCAN, HISS and r²SCAN"}, "the_hole's_capture_is": {"inverted": "HSE06, DD-r²SCAN, HISS and r²SCAN"}, "range_of_λ_among_the_hybrids_as_percent_of_its_mean": 6}, "atoms_in_HSE06": {"orbital_that_takes_the_carrier": "By Löwdin's projections at x = 0.5 and one k-point, which can make like atoms differ, it has 55% on Ge1 (mostly p), 11% on Y2 (mostly d), 9% on Y1 (mostly d) and 7% on Y3 (mostly d), and 1% on the half of the atoms that is furthest from the defect.", "bonds_and_near_distances_that_change_most_Å_from_-2_to_-3": ["Y1–O8 2.288 → 2.393", "O2–Ge1 1.955 → 2.051", "O7–Y3 2.352 → 2.446", "O1–Ge1 1.933 → 2.021", "O2–Y4 2.397 → 2.324", "Y2–O6 2.285 → 2.359"], "columns": "atom | place at x = 0, in Å from the defect's middle | move to x = 1, in Å | moments at x = 0 and 1, in μB | Bader charges likewise", "nearest_atoms": ["Ge1 | 0.00 0.00 0.00 | -0.03 0.03 0.03 | 0.47 0.00 | 0.73 0.20", "O1 | 1.03 0.56 -1.54 | -0.01 0.04 -0.07 | 0.04 0.00 | -1.45 -1.45", "O2 | 1.01 -1.48 0.78 | 0.00 -0.06 0.06 | 0.04 0.00 | -1.45 -1.45", "O3 | -1.86 1.22 1.73 | 0.00 0.00 0.00 | 0.00 0.00 | -1.45 -1.45", "O4 | -2.08 -2.10 1.11 | -0.06 -0.09 0.05 | 0.02 0.00 | -1.47 -1.47", "Y1 | 2.33 2.23 -0.64 | -0.07 -0.06 0.04 | 0.08 0.00 | 2.21 2.16", "Y2 | 2.32 -0.36 2.31 | -0.07 0.05 -0.07 | 0.08 0.00 | 2.21 2.15", "O5 | -1.68 -1.97 -2.20 | -0.06 -0.05 -0.07 | 0.02 0.00 | -1.45 -1.45", "Y3 | -0.30 2.55 2.30 | 0.06 -0.04 -0.05 | 0.08 0.00 | 2.21 2.17", "Y4 | -0.36 -2.72 2.30 | 0.01 0.00 0.00 | 0.01 0.00 | 2.23 2.23", "O6 | 3.72 0.64 3.81 | 0.00 0.02 0.00 | 0.00 0.00 | -1.49 -1.50", "O7 | -1.93 3.45 3.75 | -0.01 0.00 0.00 | 0.00 0.00 | -1.48 -1.49", "O8 | 3.71 3.84 -1.49 | 0.00 0.00 -0.01 | 0.00 0.00 | -1.49 -1.50"]}, "curves_in_HSE06": {"columns": "x | Q in u½Å | the cell's energy in eV above its own minimum, of Ge_Y(-2) | of Ge_Y(-3). Brackets mark a point that the curve leaves out, as one charge's electrons are changing their state there or before it, and a dash one that wasn't obtained.", "points": ["-1.97 | -4.20 | 2.347 | –", "-1.45 | -3.09 | 1.402 | –", "-0.96 | -2.04 | 0.605 | (2.053)", "-0.47 | -1.00 | 0.143 | 1.275", "0.00 | 0.00 | 0.000 | 0.605", "0.25 | 0.53 | 0.040 | 0.342", "0.50 | 1.07 | 0.159 | 0.153", "0.75 | 1.60 | 0.356 | 0.038", "1.00 | 2.13 | 0.628 | 0.000", "1.48 | 3.15 | 1.356 | 0.141", "1.99 | 4.23 | 2.417 | 0.601", "2.50 | 5.34 | 3.795 | 1.400", "3.05 | 6.50 | 5.550 | 2.600"]}, "host_crystal": {"primitive_cell_Å": ["5.3045 5.3045 5.3045", "5.3045 -5.3045 -5.3045", "-5.3045 5.3045 -5.3045"], "supercell_matrix": [[-1, 1, 0], [0, -1, 1], [1, 2, 1]], "nearest_image_Å": 15, "means_over_directions_in_r²SCAN": {"optical_permittivity": 3.75, "static_permittivity": 12.8, "mean_longitudinal_optical_phonon_meV": 74}, "masses_of_one_band_and_valley_in_HSE06": {"electron": {"density_of_states": 0.52, "harmonic_mean": 0.52}, "hole": {"density_of_states": 2.9, "harmonic_mean": 2.5}}}, "run_times": ["HSE06 relaxation and search for lower electronic states in our DFT code, 3 runs (160 atoms): 30 to 37 s each on one H100.", "HSE06 in our DFT code: both charges' relaxations, the points of both curves, and the searches for lower electronic states (160 atoms): 233 s on one H100.", "HSE06 relaxation of the perfect supercell, and band edges in the primitive cell, in our DFT code (160 atoms): 20 s on one H200.", "HSE06 electron–phonon couplings with the band edges in our DFT code (160 atoms): 338 s on one H100.", "DD-r²SCAN in our DFT code: both charges' relaxations, the points of both curves, and the searches for lower electronic states (160 atoms): 401 s on one H100.", "DD-r²SCAN relaxation of the perfect supercell, and band edges in the primitive cell, in our DFT code (160 atoms): 20 s on one H200.", "HISS in our DFT code: both charges' relaxations, the points of both curves, and the searches for lower electronic states (160 atoms): 311 s on one H100.", "HISS relaxation of the perfect supercell, and band edges in the primitive cell, in our DFT code (160 atoms): 37 s on one H200.", "r²SCAN in our DFT code: both charges' relaxations, the points of both curves, and the searches for lower electronic states (160 atoms): 1,456 s on 32 vCPUs (AMD EPYC 9755).", "r²SCAN relaxation of the perfect supercell, and band edges in the primitive cell, in our DFT code (160 atoms): 18 s on 32 vCPUs (AMD EPYC)."]}